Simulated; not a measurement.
{"material": "amorphous Ta₀.₇La₀.₃O₂.₂ on GaN", "family": "amorphous insulators on GaN and silicon carbide", "design": {"channel": "GaN", "host": "Ta", "guest": "La", "share": 0.3, "nitrogen": 0}, "what": "one periodic stack of amorphous Ta₀.₇La₀.₃O₂.₂ and GaN(0001), with two interfaces", "formula": "Ga120La9Ta21H18N120O75", "method": "Quenched from the melt with the learned potential PET-MAD, and partly relaxed in r²SCAN with the channel's inner planes held. The barriers use this stack's line-up, HSE06 edges for the channel, and dielectric-dependent PBE0 edges for the vibrating glass. The channel is two mirrored halves, whose backs are capped with hydrogen and face each other across a gap.", "check_against_measurements": {"summary": "Barriers for holes were compared with 18 photoemission values from three groups, mostly of simple oxides on GaN. A change of insulator within one group's values was 0.63 eV off, against 1.03 eV for predicting no change, but among the metal oxides alone it was hardly better than predicting no change. Barriers for electrons failed the same check (1.6 eV off, no better than no change), and oxynitrides, the interface's own dipole and the other properties are unchecked.", "properties": {"barrier for holes": {"bar": "missed, with an error in a change of 0.63 eV, where 0.5 was allowed and predicting no change gives 1.03", "least_change_taken_as_resolved": "0.65 eV"}}, "failed": {"barrier for electrons": "an error in a change of 1.63 eV, against a bar of 0.50 and 1.60 for predicting no change"}}, "known_limit": "Against 12 measured cases on GaN and SiC, ten of this method's conduction edges were within about 0.8 eV, as often high as low. MgO's was about 3 eV too low, and that of an oxide of Al and Ti 1.5 eV too high. So a change in the barrier for electrons between insulators was no better than predicting none.", "caveats": ["By our own rule, a cell is partly crystallised if its cations' strongest Bragg peak is over half a perfect crystal's. Glassy ones have 0.15 to 0.4 of it, and some lie between.", "The hybrid's gaps of these glasses can miss those of real films by about 2 eV either way. Silica's is 9.9 eV against a measured 8.9 (Afanas'ev and Stesmans, 2000), and MgO's barriers on GaN are 2.3 eV for holes and 0.1 for electrons, against a measured 1.2 and 2.8 (Supardan and colleagues, 2019)."], "against_photoemission": "This very pair wasn't compared. In the check's Ta₂O₅ on GaN, the insulator's conduction edge over the channel's valence edge is 0.78 eV above one group's measured value, and the barrier for holes is 0.44 eV above one group's measured value. This design may miss by another amount.", "quench_ps": 13.8, "partly_crystallised": false, "strongest_bragg_peak_of_the_cations": 0.306, "barriers_ev": {"electrons": 1.632, "holes": 0.944}, "r2scan_gap_at_one_k_point_ev": 2.411, "largest_force_left_ev_angstrom": 0.218, "structure_from_learned_potential": {"lattice_angstrom": [[9.567, 5.524, 0.0], [-9.567, 5.524, 0.0], [0.0, 0.0, 44.949]], "sites_fractional": [["Ga", 0.0024, 0.5059, 0.6231], ["Ga", 0.1682, 0.8359, 0.6245], ["Ga", 0.994, 0.9976, 0.6237], ["Ga", 0.1684, 0.3311, 0.6275], ["Ga", 0.3338, 0.6666, 0.6244], ["Ga", 0.3405, 0.1722, 0.6231], ["Ga", 0.5012, 0.498, 0.6243], ["Ga", 0.6642, 0.8321, 0.6222], ["Ga", 0.5003, 0.0004, 0.6234], ["Ga", 0.6674, 0.3335, 0.6224], ["Ga", 0.8322, 0.6665, 0.6234], ["Ga", 0.8332, 0.1667, 0.6251], ["N", 0.1695, 0.6706, 0.6099], ["N", 0.3332, 0.0012, 0.6103], ["N", 0.1662, 0.1648, 0.6112], ["N", 0.3329, 0.4977, 0.6114], ["N", 0.4987, 0.8327, 0.609], ["N", 0.5028, 0.3361, 0.6082], ["N", 0.6669, 0.6662, 0.6099], ["N", 0.8304, 0.0002, 0.6093], ["N", 0.668, 0.1663, 0.6099], ["N", 0.8346, 0.502, 0.6096], ["N", 0.9995, 0.8329, 0.6102], ["N", 0.0024, 0.336, 0.6119], ["Ga", 0.1675, 0.6676, 0.5664], ["Ga", 0.3332, 0.0, 0.5665], ["Ga", 0.1666, 0.1669, 0.5671], ["Ga", 0.333, 0.4993, 0.5672], ["Ga", 0.4996, 0.833, 0.566], ["Ga", 0.5003, 0.3339, 0.5656], ["Ga", 0.6666, 0.6662, 0.5662], ["Ga", 0.833, 0.0003, 0.5661], ["Ga", 0.6671, 0.1663, 0.5664], ["Ga", 0.8336, 0.5003, 0.5661], ["Ga", 0.0001, 0.8334, 0.5665], ["Ga", 0.0007, 0.3334, 0.5673], ["N", 0.0, 0.5, 0.5522], ["N", 0.1667, 0.8333, 0.5522], ["N", 0.0, 0.0, 0.5522], ["N", 0.1667, 0.3333, 0.5522], ["N", 0.3333, 0.6667, 0.5522], ["N", 0.3333, 0.1667, 0.5522], ["N", 0.5, 0.5, 0.5522], ["N", 0.6667, 0.8333, 0.5522], ["N", 0.5, 0.0, 0.5522], ["N", 0.6667, 0.3333, 0.5522], ["N", 0.8333, 0.6667, 0.5522], ["N", 0.8333, 0.1667, 0.5522], ["Ga", 0.0, 0.5, 0.5086], ["Ga", 0.1667, 0.8333, 0.5086], ["Ga", 0.0, 0.0, 0.5086], ["Ga", 0.1667, 0.3333, 0.5086], ["Ga", 0.3333, 0.6667, 0.5086], ["Ga", 0.3333, 0.1667, 0.5086], ["Ga", 0.5, 0.5, 0.5086], ["Ga", 0.6667, 0.8333, 0.5086], ["Ga", 0.5, 0.0, 0.5086], ["Ga", 0.6667, 0.3333, 0.5086], ["Ga", 0.8333, 0.6667, 0.5086], ["Ga", 0.8333, 0.1667, 0.5086], ["N", 0.1667, 0.6667, 0.4944], ["N", 0.3333, 1.0, 0.4944], ["N", 0.1667, 0.1667, 0.4944], ["N", 0.3333, 0.5, 0.4944], ["N", 0.5, 0.8333, 0.4944], ["N", 0.5, 0.3333, 0.4944], ["N", 0.6667, 0.6667, 0.4944], ["N", 0.8333, 1.0, 0.4944], ["N", 0.6667, 0.1667, 0.4944], ["N", 0.8333, 0.5, 0.4944], ["N", 0.0, 0.8333, 0.4944], ["N", 1.0, 0.3333, 0.4944], ["Ga", 0.1667, 0.6667, 0.4509], ["Ga", 0.3333, 1.0, 0.4509], ["Ga", 0.1667, 0.1667, 0.4509], ["Ga", 0.3333, 0.5, 0.4509], ["Ga", 0.5, 0.8333, 0.4509], ["Ga", 0.5, 0.3333, 0.4509], ["Ga", 0.6667, 0.6667, 0.4509], ["Ga", 0.8333, 1.0, 0.4509], ["Ga", 0.6667, 0.1667, 0.4509], ["Ga", 0.8333, 0.5, 0.4509], ["Ga", 0.0, 0.8333, 0.4509], ["Ga", 1.0, 0.3333, 0.4509], ["N", 0.0, 0.5, 0.4366], ["N", 0.1667, 0.8333, 0.4366], ["N", 0.0, 0.0, 0.4366], ["N", 0.1667, 0.3333, 0.4366], ["N", 0.3333, 0.6667, 0.4366], ["N", 0.3333, 0.1667, 0.4366], ["N", 0.5, 0.5, 0.4366], ["N", 0.6667, 0.8333, 0.4366], ["N", 0.5, 0.0, 0.4366], ["N", 0.6667, 0.3333, 0.4366], ["N", 0.8333, 0.6667, 0.4366], ["N", 0.8333, 0.1667, 0.4366], ["Ga", 0.0, 0.5, 0.3931], ["Ga", 0.1667, 0.8333, 0.3931], ["Ga", 0.0, 0.0, 0.3931], ["Ga", 0.1667, 0.3333, 0.3931], ["Ga", 0.3333, 0.6667, 0.3931], ["Ga", 0.3333, 0.1667, 0.3931], ["Ga", 0.5, 0.5, 0.3931], ["Ga", 0.6667, 0.8333, 0.3931], ["Ga", 0.5, 0.0, 0.3931], ["Ga", 0.6667, 0.3333, 0.3931], ["Ga", 0.8333, 0.6667, 0.3931], ["Ga", 0.8333, 0.1667, 0.3931], ["N", 0.1667, 0.6667, 0.3788], ["N", 0.3333, 1.0, 0.3788], ["N", 0.1667, 0.1667, 0.3788], ["N", 0.3333, 0.5, 0.3788], ["N", 0.5, 0.8333, 0.3788], ["N", 0.5, 0.3333, 0.3788], ["N", 0.6667, 0.6667, 0.3788], ["N", 0.8333, 1.0, 0.3788], ["N", 0.6667, 0.1667, 0.3788], ["N", 0.8333, 0.5, 0.3788], ["N", 0.0, 0.8333, 0.3788], ["N", 1.0, 0.3333, 0.3788], ["H", 0.3333, 1.0, 0.3562], ["H", 0.1667, 0.1667, 0.3562], ["H", 0.3333, 0.5, 0.3562], ["H", 0.5, 0.8333, 0.3562], ["H", 0.6667, 0.6667, 0.3562], ["H", 0.6667, 0.1667, 0.3562], ["H", 0.8333, 0.5, 0.3562], ["H", 0.0, 0.8333, 0.3562], ["H", 1.0, 0.3333, 0.3562], ["Ga", 0.9987, 0.5001, 0.0003], ["Ga", 0.166, 0.8371, 0.0018], ["Ga", 0.9976, 0.0015, 0.0019], ["Ga", 0.1638, 0.3352, 0.0017], ["Ga", 0.3344, 0.6695, 0.0011], ["Ga", 0.3343, 0.1678, 0.0005], ["Ga", 0.4899, 0.4981, 0.9943], ["Ga", 0.6662, 0.8386, 0.0013], ["Ga", 0.4983, 0.0008, 0.001], ["Ga", 0.6681, 0.3387, 0.9992], ["Ga", 0.8331, 0.6677, 0.0008], ["Ga", 0.8344, 0.1702, 0.0003], ["N", 0.1655, 0.6684, 0.0136], ["N", 0.3333, 0.0015, 0.0155], ["N", 0.1668, 0.1681, 0.0139], ["N", 0.3321, 0.5014, 0.0141], ["N", 0.4999, 0.8363, 0.0156], ["N", 0.5002, 0.3389, 0.0125], ["N", 0.6613, 0.6652, 0.0114], ["N", 0.833, 0.004, 0.0153], ["N", 0.6661, 0.1698, 0.0131], ["N", 0.8341, 0.5028, 0.0149], ["N", 0.9978, 0.8348, 0.0153], ["N", 0.9971, 0.3348, 0.0156], ["Ga", 0.1664, 0.6665, 0.0576], ["Ga", 0.3336, 0.0003, 0.0583], ["Ga", 0.167, 0.1668, 0.0578], ["Ga", 0.3343, 0.5003, 0.0574], ["Ga", 0.5, 0.8339, 0.0584], ["Ga", 0.5005, 0.3352, 0.0567], ["Ga", 0.6649, 0.6654, 0.0566], ["Ga", 0.8333, 0.0008, 0.0583], ["Ga", 0.6669, 0.1674, 0.0573], ["Ga", 0.8337, 0.5002, 0.0579], ["Ga", 0.9996, 0.8332, 0.0583], ["Ga", 0.9994, 0.3335, 0.0583], ["N", 0.0, 0.5, 0.072], ["N", 0.1667, 0.8333, 0.072], ["N", 0.0, 0.0, 0.072], ["N", 0.1667, 0.3333, 0.072], ["N", 0.3333, 0.6667, 0.072], ["N", 0.3333, 0.1667, 0.072], ["N", 0.5, 0.5, 0.072], ["N", 0.6667, 0.8333, 0.072], ["N", 0.5, 0.0, 0.072], ["N", 0.6667, 0.3333, 0.072], ["N", 0.8333, 0.6667, 0.072], ["N", 0.8333, 0.1667, 0.072], ["Ga", 0.0, 0.5, 0.1156], ["Ga", 0.1667, 0.8333, 0.1156], ["Ga", 0.0, 0.0, 0.1156], ["Ga", 0.1667, 0.3333, 0.1156], ["Ga", 0.3333, 0.6667, 0.1156], ["Ga", 0.3333, 0.1667, 0.1156], ["Ga", 0.5, 0.5, 0.1156], ["Ga", 0.6667, 0.8333, 0.1156], ["Ga", 0.5, 0.0, 0.1156], ["Ga", 0.6667, 0.3333, 0.1156], ["Ga", 0.8333, 0.6667, 0.1156], ["Ga", 0.8333, 0.1667, 0.1156], ["N", 0.1667, 0.6667, 0.1298], ["N", 0.3333, 1.0, 0.1298], ["N", 0.1667, 0.1667, 0.1298], ["N", 0.3333, 0.5, 0.1298], ["N", 0.5, 0.8333, 0.1298], ["N", 0.5, 0.3333, 0.1298], ["N", 0.6667, 0.6667, 0.1298], ["N", 0.8333, 1.0, 0.1298], ["N", 0.6667, 0.1667, 0.1298], ["N", 0.8333, 0.5, 0.1298], ["N", 0.0, 0.8333, 0.1298], ["N", 1.0, 0.3333, 0.1298], ["Ga", 0.1667, 0.6667, 0.1733], ["Ga", 0.3333, 1.0, 0.1733], ["Ga", 0.1667, 0.1667, 0.1733], ["Ga", 0.3333, 0.5, 0.1733], ["Ga", 0.5, 0.8333, 0.1733], ["Ga", 0.5, 0.3333, 0.1733], ["Ga", 0.6667, 0.6667, 0.1733], ["Ga", 0.8333, 1.0, 0.1733], ["Ga", 0.6667, 0.1667, 0.1733], ["Ga", 0.8333, 0.5, 0.1733], ["Ga", 0.0, 0.8333, 0.1733], ["Ga", 1.0, 0.3333, 0.1733], ["N", 0.0, 0.5, 0.1876], ["N", 0.1667, 0.8333, 0.1876], ["N", 0.0, 0.0, 0.1876], ["N", 0.1667, 0.3333, 0.1876], ["N", 0.3333, 0.6667, 0.1876], ["N", 0.3333, 0.1667, 0.1876], ["N", 0.5, 0.5, 0.1876], ["N", 0.6667, 0.8333, 0.1876], ["N", 0.5, 0.0, 0.1876], ["N", 0.6667, 0.3333, 0.1876], ["N", 0.8333, 0.6667, 0.1876], ["N", 0.8333, 0.1667, 0.1876], ["Ga", 0.0, 0.5, 0.2311], ["Ga", 0.1667, 0.8333, 0.2311], ["Ga", 0.0, 0.0, 0.2311], ["Ga", 0.1667, 0.3333, 0.2311], ["Ga", 0.3333, 0.6667, 0.2311], ["Ga", 0.3333, 0.1667, 0.2311], ["Ga", 0.5, 0.5, 0.2311], ["Ga", 0.6667, 0.8333, 0.2311], ["Ga", 0.5, 0.0, 0.2311], ["Ga", 0.6667, 0.3333, 0.2311], ["Ga", 0.8333, 0.6667, 0.2311], ["Ga", 0.8333, 0.1667, 0.2311], ["N", 0.1667, 0.6667, 0.2454], ["N", 0.3333, 1.0, 0.2454], ["N", 0.1667, 0.1667, 0.2454], ["N", 0.3333, 0.5, 0.2454], ["N", 0.5, 0.8333, 0.2454], ["N", 0.5, 0.3333, 0.2454], ["N", 0.6667, 0.6667, 0.2454], ["N", 0.8333, 1.0, 0.2454], ["N", 0.6667, 0.1667, 0.2454], ["N", 0.8333, 0.5, 0.2454], ["N", 0.0, 0.8333, 0.2454], ["N", 1.0, 0.3333, 0.2454], ["H", 0.3333, 1.0, 0.2681], ["H", 0.1667, 0.1667, 0.2681], ["H", 0.3333, 0.5, 0.2681], ["H", 0.5, 0.8333, 0.2681], ["H", 0.6667, 0.6667, 0.2681], ["H", 0.6667, 0.1667, 0.2681], ["H", 0.8333, 0.5, 0.2681], ["H", 0.0, 0.8333, 0.2681], ["H", 1.0, 0.3333, 0.2681], ["O", 0.9638, 0.975, 0.9608], ["O", 0.8735, 0.6226, 0.8564], ["Ta", 0.0571, 0.8416, 0.7618], ["O", 0.6446, 0.6948, 0.8222], ["O", 0.3682, 0.7002, 0.9611], ["O", 0.3541, 0.861, 0.8479], ["O", 0.6998, 0.3187, 0.8711], ["O", 0.6731, 0.1931, 0.7756], ["Ta", 0.823, 0.506, 0.9312], ["O", 0.1916, 0.2525, 0.8269], ["O", 0.0818, 0.5749, 0.859], ["O", 0.7042, 0.3774, 0.9593], ["O", 0.4866, 0.8965, 0.7911], ["Ta", 0.8285, 0.0052, 0.6921], ["O", 0.1981, 0.6072, 0.7971], ["O", 0.9517, 0.3103, 0.8398], ["O", 0.1649, 0.316, 0.6687], ["O", 0.9479, 0.3825, 0.7717], ["O", 0.6675, 0.9715, 0.9107], ["O", 0.4761, 0.1491, 0.9067], ["O", 0.1306, 0.9921, 0.8387], ["O", 0.645, 0.5448, 0.7755], ["O", 0.857, 0.1757, 0.9583], ["Ta", 0.5354, 0.3204, 0.6913], ["La", 0.2268, 0.4952, 0.8397], ["O", 0.9765, 0.1334, 0.7155], ["O", 0.4239, 0.301, 0.7969], ["O", 0.8142, 0.9103, 0.8475], ["O", 0.3949, 0.3356, 0.8992], ["O", 0.3886, 0.5322, 0.7998], ["Ta", 0.3504, 0.023, 0.9333], ["O", 0.3536, 0.8556, 0.9129], ["O", 0.3904, 0.8438, 0.7216], ["La", 0.6931, 0.6904, 0.873], ["O", 0.1915, 0.5401, 0.7362], ["O", 0.3793, 0.2023, 0.7197], ["O", 0.6864, 0.5024, 0.9071], ["O", 0.6627, 0.3314, 0.6628], ["O", 0.1458, 0.8311, 0.6665], ["La", 0.1707, 0.1042, 0.6939], ["O", 0.3722, 0.2006, 0.6637], ["O", 0.1617, 0.867, 0.961], ["O", 0.6493, 0.8158, 0.6641], ["O", 0.2036, 0.805, 0.7625], ["Ta", 0.5196, 0.2924, 0.8753], ["Ta", 0.5301, 0.4926, 0.8075], ["O", 0.9521, 0.6436, 0.773], ["Ta", 0.4728, 0.9958, 0.8219], ["O", 0.4914, 0.9788, 0.664], ["O", 0.8084, 0.4066, 0.8157], ["O", 0.4115, 0.1575, 0.8471], ["O", 0.3743, 0.0501, 0.7962], ["O", 0.5239, 0.6926, 0.9158], ["La", 0.1354, 0.8052, 0.8666], ["O", 0.344, 0.6821, 0.6651], ["O", 0.1902, 0.4444, 0.9099], ["O", 0.6705, 0.8865, 0.9614], ["O", 0.6657, 0.1123, 0.832], ["Ta", 0.0092, 0.8492, 0.9355], ["O", 0.161, 0.0378, 0.7745], ["O", 0.1711, 0.968, 0.9105], ["O", 0.4794, 0.9882, 0.9593], ["O", 0.978, 0.6955, 0.9117], ["O", 0.0098, 0.5412, 0.6646], ["Ta", 0.2563, 0.1317, 0.8118], ["O", 0.8666, 0.6749, 0.9595], ["Ta", 0.382, 0.4882, 0.9138], ["O", 0.6286, 0.2583, 0.7179], ["O", 0.9162, 0.843, 0.789], ["Ta", 0.8801, 0.4579, 0.8548], ["La", 0.0379, 0.3761, 0.6975], ["O", 0.533, 0.4994, 0.6651], ["Ta", 0.8147, 0.2297, 0.804], ["O", 0.4408, 0.481, 0.9541], ["La", 0.9902, 0.1168, 0.8564], ["Ta", 0.0189, 0.351, 0.9335], ["Ta", 0.9948, 0.6836, 0.6871], ["La", 0.4309, 0.6998, 0.7615], ["O", 0.1331, 0.3369, 0.9618], ["O", 0.5051, 0.6731, 0.7118], ["O", 0.876, 0.8868, 0.9108], ["Ta", 0.4806, 0.8357, 0.6877], ["O", 0.7953, 0.8215, 0.7095], ["O", 0.8635, 0.0832, 0.8023], ["O", 0.9891, 0.4813, 0.9589], ["O", 0.6679, 0.8342, 0.7698], ["O", 0.9671, 0.5622, 0.7202], ["La", 0.7468, 0.4303, 0.7555], ["Ta", 0.0882, 0.5748, 0.7647], ["O", 0.9636, 0.9845, 0.6645], ["O", 0.4113, 0.5528, 0.8725], ["Ta", 0.7765, 0.8712, 0.8025], ["O", 0.5654, 0.4495, 0.8481], ["O", 0.835, 0.6644, 0.6672], ["Ta", 0.8241, 0.0109, 0.9327], ["O", 0.9066, 0.4177, 0.907], ["O", 0.8436, 0.1551, 0.6661], ["O", 0.3456, 0.1472, 0.9604], ["La", 0.4629, 0.0592, 0.7462], ["O", 0.9571, 0.1759, 0.9091], ["Ta", 0.6466, 0.6585, 0.6933], ["O", 0.66, 0.9741, 0.7094], ["O", 0.0422, 0.8416, 0.7199], ["O", 0.6407, 0.5033, 0.7142], ["Ta", 0.4891, 0.8302, 0.9335]]}, "structure_after_r2scan": {"lattice_angstrom": [[9.567, 5.524, 0.0], [-9.567, 5.524, 0.0], [0.0, 0.0, 44.949]], "sites_fractional": [["Ga", 0.0038, 0.504, 0.6232], ["Ga", 0.1684, 0.8339, 0.6247], ["Ga", 0.9959, 0.997, 0.6228], ["Ga", 0.17, 0.3312, 0.6268], ["Ga", 0.3361, 0.6679, 0.6253], ["Ga", 0.3408, 0.1713, 0.6234], ["Ga", 0.5024, 0.4985, 0.6239], ["Ga", 0.6653, 0.8313, 0.6225], ["Ga", 0.5017, 0.9994, 0.6241], ["Ga", 0.6676, 0.3324, 0.623], ["Ga", 0.834, 0.6651, 0.6238], ["Ga", 0.8344, 0.1653, 0.6251], ["N", 0.1709, 0.6696, 0.61], ["N", 0.3342, 0.0, 0.6106], ["N", 0.168, 0.1646, 0.6107], ["N", 0.3346, 0.4993, 0.6112], ["N", 0.5003, 0.8326, 0.6091], ["N", 0.5033, 0.3353, 0.6084], ["N", 0.6695, 0.6661, 0.6097], ["N", 0.8313, 0.9992, 0.609], ["N", 0.6688, 0.1657, 0.6101], ["N", 0.8353, 0.5002, 0.6098], ["N", 0.0005, 0.8311, 0.6099], ["N", 0.0029, 0.3346, 0.6114], ["Ga", 0.1679, 0.6676, 0.5666], ["Ga", 0.3334, 0.9999, 0.5668], ["Ga", 0.1671, 0.1671, 0.567], ["Ga", 0.3332, 0.4999, 0.5673], ["Ga", 0.4996, 0.8331, 0.5663], ["Ga", 0.5004, 0.3338, 0.5659], ["Ga", 0.6671, 0.6665, 0.5663], ["Ga", 0.8328, 0.0002, 0.5661], ["Ga", 0.6671, 0.1661, 0.5667], ["Ga", 0.8335, 0.5001, 0.5663], ["Ga", 0.0002, 0.8329, 0.5665], ["Ga", 0.0006, 0.3332, 0.5673], ["N", 0.0, 0.5, 0.5522], ["N", 0.1667, 0.8333, 0.5522], ["N", 0.0, 0.0, 0.5522], ["N", 0.1667, 0.3333, 0.5522], ["N", 0.3333, 0.6667, 0.5522], ["N", 0.3333, 0.1667, 0.5522], ["N", 0.5, 0.5, 0.5522], ["N", 0.6667, 0.8333, 0.5522], ["N", 0.5, 0.0, 0.5522], ["N", 0.6667, 0.3333, 0.5522], ["N", 0.8333, 0.6667, 0.5522], ["N", 0.8333, 0.1667, 0.5522], ["Ga", 0.0, 0.5, 0.5086], ["Ga", 0.1667, 0.8333, 0.5086], ["Ga", 0.0, 0.0, 0.5086], ["Ga", 0.1667, 0.3333, 0.5086], ["Ga", 0.3333, 0.6667, 0.5086], ["Ga", 0.3333, 0.1667, 0.5086], ["Ga", 0.5, 0.5, 0.5086], ["Ga", 0.6667, 0.8333, 0.5086], ["Ga", 0.5, 0.0, 0.5086], ["Ga", 0.6667, 0.3333, 0.5086], ["Ga", 0.8333, 0.6667, 0.5086], ["Ga", 0.8333, 0.1667, 0.5086], ["N", 0.1667, 0.6667, 0.4944], ["N", 0.3333, 1.0, 0.4944], ["N", 0.1667, 0.1667, 0.4944], ["N", 0.3333, 0.5, 0.4944], ["N", 0.5, 0.8333, 0.4944], ["N", 0.5, 0.3333, 0.4944], ["N", 0.6667, 0.6667, 0.4944], ["N", 0.8333, 1.0, 0.4944], ["N", 0.6667, 0.1667, 0.4944], ["N", 0.8333, 0.5, 0.4944], ["N", 0.0, 0.8333, 0.4944], ["N", 1.0, 0.3333, 0.4944], ["Ga", 0.1667, 0.6667, 0.4509], ["Ga", 0.3333, 1.0, 0.4509], ["Ga", 0.1667, 0.1667, 0.4509], ["Ga", 0.3333, 0.5, 0.4509], ["Ga", 0.5, 0.8333, 0.4509], ["Ga", 0.5, 0.3333, 0.4509], ["Ga", 0.6667, 0.6667, 0.4509], ["Ga", 0.8333, 1.0, 0.4509], ["Ga", 0.6667, 0.1667, 0.4509], ["Ga", 0.8333, 0.5, 0.4509], ["Ga", 0.0, 0.8333, 0.4509], ["Ga", 1.0, 0.3333, 0.4509], ["N", 0.0, 0.5, 0.4366], ["N", 0.1667, 0.8333, 0.4366], ["N", 0.0, 0.0, 0.4366], ["N", 0.1667, 0.3333, 0.4366], ["N", 0.3333, 0.6667, 0.4366], ["N", 0.3333, 0.1667, 0.4366], ["N", 0.5, 0.5, 0.4366], ["N", 0.6667, 0.8333, 0.4366], ["N", 0.5, 0.0, 0.4366], ["N", 0.6667, 0.3333, 0.4366], ["N", 0.8333, 0.6667, 0.4366], ["N", 0.8333, 0.1667, 0.4366], ["Ga", 0.0, 0.5, 0.3931], ["Ga", 0.1667, 0.8333, 0.3931], ["Ga", 0.0, 0.0, 0.3931], ["Ga", 0.1667, 0.3333, 0.3931], ["Ga", 0.3333, 0.6667, 0.3931], ["Ga", 0.3333, 0.1667, 0.3931], ["Ga", 0.5, 0.5, 0.3931], ["Ga", 0.6667, 0.8333, 0.3931], ["Ga", 0.5, 0.0, 0.3931], ["Ga", 0.6667, 0.3333, 0.3931], ["Ga", 0.8333, 0.6667, 0.3931], ["Ga", 0.8333, 0.1667, 0.3931], ["N", 0.1667, 0.6667, 0.3788], ["N", 0.3333, 1.0, 0.3788], ["N", 0.1667, 0.1667, 0.3788], ["N", 0.3333, 0.5, 0.3788], ["N", 0.5, 0.8333, 0.3788], ["N", 0.5, 0.3333, 0.3788], ["N", 0.6667, 0.6667, 0.3788], ["N", 0.8333, 1.0, 0.3788], ["N", 0.6667, 0.1667, 0.3788], ["N", 0.8333, 0.5, 0.3788], ["N", 0.0, 0.8333, 0.3788], ["N", 1.0, 0.3333, 0.3788], ["H", 0.3333, 1.0, 0.3562], ["H", 0.1667, 0.1667, 0.3562], ["H", 0.3333, 0.5, 0.3562], ["H", 0.5, 0.8333, 0.3562], ["H", 0.6667, 0.6667, 0.3562], ["H", 0.6667, 0.1667, 0.3562], ["H", 0.8333, 0.5, 0.3562], ["H", 0.0, 0.8333, 0.3562], ["H", 1.0, 0.3333, 0.3562], ["Ga", 0.9985, 0.498, 0.9997], ["Ga", 0.1647, 0.8354, 0.0017], ["Ga", 0.9962, 0.9989, 0.0013], ["Ga", 0.1641, 0.3338, 0.0013], ["Ga", 0.3339, 0.6673, 0.0011], ["Ga", 0.3335, 0.1666, 0.0006], ["Ga", 0.4905, 0.4971, 0.9946], ["Ga", 0.6652, 0.8366, 0.0011], ["Ga", 0.4974, 0.9988, 0.0011], ["Ga", 0.6678, 0.3369, 0.9992], ["Ga", 0.8326, 0.6656, 0.0003], ["Ga", 0.8343, 0.1684, 0.9998], ["N", 0.1649, 0.6668, 0.0135], ["N", 0.3325, 0.9999, 0.0155], ["N", 0.1654, 0.1658, 0.0138], ["N", 0.3319, 0.4995, 0.0142], ["N", 0.4993, 0.8346, 0.0156], ["N", 0.5002, 0.3373, 0.0127], ["N", 0.6617, 0.6641, 0.0115], ["N", 0.8323, 0.0024, 0.0151], ["N", 0.6661, 0.168, 0.013], ["N", 0.8345, 0.5014, 0.0147], ["N", 0.9965, 0.8329, 0.0152], ["N", 0.997, 0.3331, 0.0153], ["Ga", 0.1662, 0.6663, 0.0575], ["Ga", 0.3335, 0.0001, 0.0583], ["Ga", 0.1666, 0.1666, 0.0576], ["Ga", 0.3341, 0.5, 0.0574], ["Ga", 0.4999, 0.8337, 0.0583], ["Ga", 0.5005, 0.335, 0.0567], ["Ga", 0.6651, 0.6653, 0.0565], ["Ga", 0.8332, 0.0007, 0.0581], ["Ga", 0.6669, 0.1672, 0.0572], ["Ga", 0.8338, 0.5002, 0.0577], ["Ga", 0.9993, 0.8331, 0.0582], ["Ga", 0.9994, 0.3334, 0.0581], ["N", 0.0, 0.5, 0.072], ["N", 0.1667, 0.8333, 0.072], ["N", 0.0, 0.0, 0.072], ["N", 0.1667, 0.3333, 0.072], ["N", 0.3333, 0.6667, 0.072], ["N", 0.3333, 0.1667, 0.072], ["N", 0.5, 0.5, 0.072], ["N", 0.6667, 0.8333, 0.072], ["N", 0.5, 0.0, 0.072], ["N", 0.6667, 0.3333, 0.072], ["N", 0.8333, 0.6667, 0.072], ["N", 0.8333, 0.1667, 0.072], ["Ga", 0.0, 0.5, 0.1156], ["Ga", 0.1667, 0.8333, 0.1156], ["Ga", 0.0, 0.0, 0.1156], ["Ga", 0.1667, 0.3333, 0.1156], ["Ga", 0.3333, 0.6667, 0.1156], ["Ga", 0.3333, 0.1667, 0.1156], ["Ga", 0.5, 0.5, 0.1156], ["Ga", 0.6667, 0.8333, 0.1156], ["Ga", 0.5, 0.0, 0.1156], ["Ga", 0.6667, 0.3333, 0.1156], ["Ga", 0.8333, 0.6667, 0.1156], ["Ga", 0.8333, 0.1667, 0.1156], ["N", 0.1667, 0.6667, 0.1298], ["N", 0.3333, 1.0, 0.1298], ["N", 0.1667, 0.1667, 0.1298], ["N", 0.3333, 0.5, 0.1298], ["N", 0.5, 0.8333, 0.1298], ["N", 0.5, 0.3333, 0.1298], ["N", 0.6667, 0.6667, 0.1298], ["N", 0.8333, 1.0, 0.1298], ["N", 0.6667, 0.1667, 0.1298], ["N", 0.8333, 0.5, 0.1298], ["N", 0.0, 0.8333, 0.1298], ["N", 1.0, 0.3333, 0.1298], ["Ga", 0.1667, 0.6667, 0.1733], ["Ga", 0.3333, 1.0, 0.1733], ["Ga", 0.1667, 0.1667, 0.1733], ["Ga", 0.3333, 0.5, 0.1733], ["Ga", 0.5, 0.8333, 0.1733], ["Ga", 0.5, 0.3333, 0.1733], ["Ga", 0.6667, 0.6667, 0.1733], ["Ga", 0.8333, 1.0, 0.1733], ["Ga", 0.6667, 0.1667, 0.1733], ["Ga", 0.8333, 0.5, 0.1733], ["Ga", 0.0, 0.8333, 0.1733], ["Ga", 1.0, 0.3333, 0.1733], ["N", 0.0, 0.5, 0.1876], ["N", 0.1667, 0.8333, 0.1876], ["N", 0.0, 0.0, 0.1876], ["N", 0.1667, 0.3333, 0.1876], ["N", 0.3333, 0.6667, 0.1876], ["N", 0.3333, 0.1667, 0.1876], ["N", 0.5, 0.5, 0.1876], ["N", 0.6667, 0.8333, 0.1876], ["N", 0.5, 0.0, 0.1876], ["N", 0.6667, 0.3333, 0.1876], ["N", 0.8333, 0.6667, 0.1876], ["N", 0.8333, 0.1667, 0.1876], ["Ga", 0.0, 0.5, 0.2311], ["Ga", 0.1667, 0.8333, 0.2311], ["Ga", 0.0, 0.0, 0.2311], ["Ga", 0.1667, 0.3333, 0.2311], ["Ga", 0.3333, 0.6667, 0.2311], ["Ga", 0.3333, 0.1667, 0.2311], ["Ga", 0.5, 0.5, 0.2311], ["Ga", 0.6667, 0.8333, 0.2311], ["Ga", 0.5, 0.0, 0.2311], ["Ga", 0.6667, 0.3333, 0.2311], ["Ga", 0.8333, 0.6667, 0.2311], ["Ga", 0.8333, 0.1667, 0.2311], ["N", 0.1667, 0.6667, 0.2454], ["N", 0.3333, 1.0, 0.2454], ["N", 0.1667, 0.1667, 0.2454], ["N", 0.3333, 0.5, 0.2454], ["N", 0.5, 0.8333, 0.2454], ["N", 0.5, 0.3333, 0.2454], ["N", 0.6667, 0.6667, 0.2454], ["N", 0.8333, 1.0, 0.2454], ["N", 0.6667, 0.1667, 0.2454], ["N", 0.8333, 0.5, 0.2454], ["N", 0.0, 0.8333, 0.2454], ["N", 1.0, 0.3333, 0.2454], ["H", 0.3333, 1.0, 0.2681], ["H", 0.1667, 0.1667, 0.2681], ["H", 0.3333, 0.5, 0.2681], ["H", 0.5, 0.8333, 0.2681], ["H", 0.6667, 0.6667, 0.2681], ["H", 0.6667, 0.1667, 0.2681], ["H", 0.8333, 0.5, 0.2681], ["H", 0.0, 0.8333, 0.2681], ["H", 1.0, 0.3333, 0.2681], ["O", 0.9579, 0.9667, 0.9605], ["O", 0.8764, 0.601, 0.8567], ["Ta", 0.0585, 0.8233, 0.7637], ["O", 0.6525, 0.6594, 0.8179], ["O", 0.3658, 0.6914, 0.9612], ["O", 0.382, 0.8342, 0.8559], ["O", 0.7018, 0.3011, 0.8717], ["O", 0.6704, 0.1724, 0.776], ["Ta", 0.8253, 0.4986, 0.9313], ["O", 0.1949, 0.2113, 0.8295], ["O", 0.0861, 0.5506, 0.8587], ["O", 0.705, 0.371, 0.9593], ["O", 0.5444, 0.842, 0.8046], ["Ta", 0.8326, 0.9989, 0.6913], ["O", 0.2079, 0.588, 0.7985], ["O", 0.9605, 0.2866, 0.8384], ["O", 0.1681, 0.3184, 0.6675], ["O", 0.9508, 0.3648, 0.7717], ["O", 0.6615, 0.9677, 0.911], ["O", 0.4789, 0.1386, 0.909], ["O", 0.13, 0.9426, 0.8394], ["O", 0.6342, 0.5035, 0.7727], ["O", 0.8575, 0.1703, 0.958], ["Ta", 0.5309, 0.3109, 0.6924], ["La", 0.2274, 0.4639, 0.8399], ["O", 0.9836, 0.1252, 0.7144], ["O", 0.4315, 0.2559, 0.7963], ["O", 0.7953, 0.8854, 0.8447], ["O", 0.4005, 0.3297, 0.9012], ["O", 0.3835, 0.4915, 0.7981], ["Ta", 0.3445, 0.0163, 0.9346], ["O", 0.3411, 0.8442, 0.9147], ["O", 0.4037, 0.8563, 0.7242], ["La", 0.6885, 0.6679, 0.8695], ["O", 0.1967, 0.5312, 0.7371], ["O", 0.3696, 0.1991, 0.7207], ["O", 0.6851, 0.4836, 0.9063], ["O", 0.6587, 0.3288, 0.6632], ["O", 0.1431, 0.8269, 0.6666], ["La", 0.1666, 0.0807, 0.6942], ["O", 0.3684, 0.1935, 0.6641], ["O", 0.156, 0.8621, 0.9611], ["O", 0.6535, 0.8152, 0.664], ["O", 0.2048, 0.7786, 0.7637], ["Ta", 0.5263, 0.2836, 0.8782], ["Ta", 0.5252, 0.4533, 0.8057], ["O", 0.9547, 0.6263, 0.775], ["Ta", 0.4999, 0.9518, 0.8276], ["O", 0.4981, 0.9807, 0.6645], ["O", 0.8129, 0.3879, 0.816], ["O", 0.4042, 0.1427, 0.8519], ["O", 0.3886, 0.9947, 0.8041], ["O", 0.5177, 0.6874, 0.9151], ["La", 0.1544, 0.7807, 0.8703], ["O", 0.3489, 0.6894, 0.6657], ["O", 0.19, 0.4336, 0.9091], ["O", 0.6663, 0.8788, 0.9611], ["O", 0.6808, 0.1033, 0.8347], ["Ta", 0.0049, 0.8436, 0.9346], ["O", 0.1932, 0.0117, 0.7769], ["O", 0.1681, 0.9622, 0.9106], ["O", 0.474, 0.9806, 0.9599], ["O", 0.9766, 0.6871, 0.9119], ["O", 0.0148, 0.5353, 0.6646], ["Ta", 0.2693, 0.0969, 0.8178], ["O", 0.8629, 0.668, 0.9591], ["Ta", 0.3825, 0.4809, 0.9143], ["O", 0.6137, 0.2388, 0.7182], ["O", 0.9181, 0.8424, 0.7864], ["Ta", 0.8826, 0.4389, 0.8551], ["La", 0.0463, 0.3688, 0.6983], ["O", 0.5325, 0.5026, 0.6643], ["Ta", 0.8178, 0.2122, 0.8031], ["O", 0.4444, 0.4794, 0.9547], ["La", 0.9756, 0.0848, 0.8556], ["Ta", 0.0189, 0.3416, 0.933], ["Ta", 0.9961, 0.6735, 0.6876], ["La", 0.4311, 0.6808, 0.7618], ["O", 0.1353, 0.3314, 0.9614], ["O", 0.5055, 0.6721, 0.7112], ["O", 0.8727, 0.8815, 0.9096], ["Ta", 0.486, 0.8406, 0.6896], ["O", 0.8023, 0.8152, 0.7075], ["O", 0.8518, 0.0584, 0.7987], ["O", 0.9893, 0.4749, 0.9585], ["O", 0.6673, 0.7932, 0.763], ["O", 0.9663, 0.5485, 0.7202], ["La", 0.7552, 0.4113, 0.7543], ["Ta", 0.0946, 0.5616, 0.7668], ["O", 0.9677, 0.9805, 0.6631], ["O", 0.4169, 0.5385, 0.8724], ["Ta", 0.7569, 0.8448, 0.7987], ["O", 0.5608, 0.4242, 0.8474], ["O", 0.8384, 0.6552, 0.667], ["Ta", 0.8193, 0.0033, 0.9322], ["O", 0.9093, 0.4097, 0.907], ["O", 0.8465, 0.1503, 0.6658], ["O", 0.3406, 0.1442, 0.9606], ["La", 0.4385, 0.0608, 0.7517], ["O", 0.9545, 0.1667, 0.9086], ["Ta", 0.6457, 0.6529, 0.6932], ["O", 0.6683, 0.9704, 0.7092], ["O", 0.0485, 0.8293, 0.7215], ["O", 0.6389, 0.4946, 0.7133], ["Ta", 0.4846, 0.8229, 0.9335]]}, "definitions": "The barrier for holes is the channel's valence edge less the insulator's, and that for electrons is the insulator's conduction edge less the channel's. By our own rule, the glass's valence edge passes over one filled level for every 20 anions, which in oxides usually puts it 0.2 to 0.7 eV under the highest, and with nitrogen can put it further. Its conduction edge passes over up to as many empty levels that are spread over fewer than ten atoms.", "run_times": ["r²SCAN and HSE06 on the channel's crystal (4 atoms): 11 s on 16 vCPUs (Intel Xeon).", "melt, quench and vibrations of the glass with PET-MAD, 6 runs (96 atoms): 793 to 2,011 s each on 4 vCPUs (AMD EPYC, Intel Xeon).", "r²SCAN relaxation of the glass in the DFT code, 6 runs (96 atoms): 142 to 574 s each on 16 vCPUs (AMD EPYC, Intel Xeon).", "levels of the glass in the DFT code, once with HSE06 and twice with dielectric-dependent PBE0, 6 runs (96 atoms): 222 to 411 s each on 16 vCPUs (AMD EPYC, Intel Xeon).", "melt and quench of the insulator on the channel with PET-MAD, 10 runs (273 atoms): 825 to 3,302 s each on 16 vCPUs (AMD EPYC, Intel Xeon).", "r²SCAN relaxation of the stack in the DFT code, 10 runs (363 atoms): 360 to 1,024 s each on 16 vCPUs (AMD EPYC, Intel Xeon)."]}